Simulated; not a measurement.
{"formula": "Na3Sc3TiS8", "space_group": "R-3m", "property": "band gap", "method": {"name": "HSE06, without phonons or spin–orbit coupling, but for the values that name the coupling", "program": "dft", "known_error": "In our tests on 150 semiconductors to which it gave 1 to 4 eV, HSE06 missed the measured gap by 0.3 eV on average, and was up to about 1 eV too narrow in ionic ones."}, "values": {"band_gap_eV": 1.99, "gap_type": "direct", "valence_top_at": "Γ", "conduction_bottom_at": "Γ", "least_direct_gap_eV": 1.99, "band_gap_with_spin_orbit_eV": 1.96}, "structure": {"cell": {"a": 7.383, "c": 19.965}, "sites": [["Na", "9d", 0.5, 0, 0.5], ["Sc", "9e", 0.5, 0, 0], ["Ti", "3a", 0, 0, 0], ["S", "6c", 0, 0, 0.2609], ["S", "18h", 0.1597, 0.8403, 0.0696]], "relaxed_in": "r²SCAN", "starting_structure": "a calculated one from the Alexandria database"}, "ground_state": {"method": "r²SCAN", "program": "dft", "energy_above_hull_meV_per_atom": 11, "band_gap_eV": 1.28, "magnetic_order": "none"}, "notes_on_the_results": {"notes": ["The gap with spin–orbit coupling is HSE06's, less the 0.03 eV that the coupling takes from the gap in r²SCAN on this structure."]}, "run_times": {"this_property": ["HSE06 single point (15 atoms, 4×4×4 k-mesh): 21 s on 16 vCPUs (Intel Xeon).", "r²SCAN+SOC single point with band energies (15 atoms, 3×3×3 k-mesh, with a search for the band edges over many further k-points): 15 s on 16 vCPUs (Intel Xeon).", "Together these used 9.6 vCPU-minutes.", "Of these, the runs added for a study of the band edges with spin–orbit coupling (methods run: r²SCAN+SOC) used 4.0 vCPU-minutes.", "A calculation may also rest on runs that weren't added for it."]}}